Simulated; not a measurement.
{"material": "amorphous SiO₂/largely crystalline HfO₂ with an oxide layer of 75% Ga and 25% Sm", "family": "dipole layers between amorphous silica and largely crystalline hafnia", "design": {"dopant": "Ga", "codopant": "Sm", "share": 25}, "added_cations_1e14_per_cm2": {"Ga": 5.44, "Sm": 1.81}, "method": "Learned potentials made this structure. NEP89 quenched the two films, and PET-MAD relaxed them, and then, with every mass set to 25 u, melted the middle of the stack at 5000 K, held it at 3200 K for 4.5 ps, cooled it to 1400 K in 9 ps and then to 100 K, and relaxed it. r²SCAN in our DFT code at 500 eV (PAW, Γ point, dipole correction) then relaxed it for up to 12 steps, towards 0.12 eV/Å. Atoms tagged 0 stayed where the potentials put them, and those tagged 2 moved as one body. The undoped stacks' and crystalline oxides' values were calculated beforehand in our DFT code, with the same PAW files. A threshold shift is the vacuum step of a blank, which is the same stack with a layer of HfO₂, less this stack's. The learned potential is poor for open 4f shells, so it melted Y in place of Sm, and only the DFT relaxation tells the two apart. There Sm is trivalent, with its 4f electrons held in the core, so their levels are left out of the gap.", "check_against_measurements": "This method missed its check: for six elements, differences between mean shifts were 0.32 V off, where 0.25 was allowed and predicting no change gives 0.44. That supports a large change's direction, and not its size. The other quantities are unchecked. No measured shift was compared for Ga. No measured shift was compared for Sm.", "limits": "There is no silicon channel, gate metal or fixed charge, and the layer was put at the interface by hand. The potentials have no explicit long-range electrostatics. PET-MAD's energies favour large dipoles more than r²SCAN's do, so it probably exaggerates differences between layers. The slab's free faces can set its gap. The melt's height is fixed by an assumed volume for each oxide, which the added thickness mostly repeats.", "note": "This is one small glass. Its step scatters from glass to glass by 0.6 to 1.2 V, depending on the layer, so only the mean of many is a prediction. A state's shares are as our DFT code divides it among the atoms, and another division would give other shares.", "caution": "Some of these results are doubtful; see the notes after them.", "zero_of_the_shifts": "The blank only adds HfO₂ to HfO₂, which should shift nothing, yet its vacuum step lies 0.26 ± 0.05 V from that of the stack with no layer, for an unknown cause. So the zero of these shifts is unsure by about that much, and those from the blank were mostly more negative than the measured ones. This layer's mean shift is negative from the blank and positive from the stack with no layer, so the calculation doesn't show which way it moves a threshold.", "threshold_shift_of_all_cells_V": {"mean": -0.118, "standard_error": 0.086, "cells": 127, "mean_from_the_stack_with_no_layer": 0.145}, "r2SCAN": {"vacuum_step_hafnia_less_silica_eV": 0.344, "slab_gap_eV": 3.107, "highest_filled_state_shares": {"O": 0.95, "Si": 0.0, "Hf": 0.02, "Ga": 0.02, "Sm": 0.0}, "lowest_empty_state_shares": {"O": 0.62, "Si": 0.13, "Hf": 0.01, "Ga": 0.23, "Sm": 0.01}, "threshold_shift_V": -1.837, "largest_force_left_eV_per_angstrom": 0.208, "dopants": {"Ga": {"effective_coordination_number": 3.93, "oxygen_bond_angstrom": 1.86, "share_of_its_oxygens_on_Si": 0.3, "share_of_its_oxygens_on_Hf": 0.55}, "Sm": {"effective_coordination_number": 5.71, "oxygen_bond_angstrom": 2.348, "share_of_its_oxygens_on_Si": 0.09, "share_of_its_oxygens_on_Hf": 0.64}}, "Si_O_Si_bridges": 45, "oxygens_on_one_Si": 6, "O_O_bonds": 0}, "HSE06_on_that_structure": {"vacuum_step_hafnia_less_silica_eV": 0.317, "slab_gap_eV": 4.168}, "structure_from_the_learned_potentials": {"cell_angstrom": [10.5, 10.5, 29.0], "elements": "O Si Si O O Si Si O O Si O O Si O O O O O Si O O O O O O O O O Si O O Si O O O Si Si O O O Si O O O Si O O Si O O Si Si Si O Si O O O O Si O O Si Si Si O Si Si O O O O Hf Hf O Hf Hf O O O Hf Hf O O O O O O O O O O Hf O O O Hf Hf Hf O O O O O O Hf O Hf O O O O O O O O O Hf Hf Hf O O O Hf O O O Hf O O Hf Hf Hf O O Hf O O Hf O O Hf O Hf Ga O O O Ga O Ga O Ga O O Sm O O Ga O O O Ga Sm", "tags": "10001011111010010011000010101010111011110000100001011100011010100010011012111211221212221212222112122111222112121122222121111112121121222211112211111111111111111111", "positions_angstrom": [[0.134, 10.405, 10.257], [2.773, 7.508, 6.216], [5.548, 6.995, 7.02], [3.584, 1.217, 7.961], [2.788, 1.253, 10.661], [3.217, 6.475, 8.726], [9.74, 5.388, 10.725], [1.05, 5.25, 14.28], [4.756, 10.223, 9.939], [4.984, 9.466, 11.4], [8.266, 2.509, 9.32], [2.497, 7.604, 7.816], [2.804, 0.838, 12.27], [8.548, 8.969, 6.058], [0.393, 4.509, 6.795], [5.472, 0.605, 15.318], [6.854, 7.806, 7.532], [10.115, 5.268, 9.158], [3.99, 1.141, 9.557], [4.975, 7.82, 11.361], [9.142, 8.653, 8.628], [6.147, 5.694, 6.259], [2.276, 0.732, 5.829], [8.913, 0.657, 7.595], [0.579, 5.993, 11.404], [10.33, 0.14, 5.451], [1.224, 0.478, 12.615], [8.212, 4.478, 7.502], [0.245, 9.949, 11.839], [4.796, 1.503, 5.679], [9.411, 3.87, 11.279], [2.027, 4.667, 6.748], [2.84, 6.855, 10.315], [9.137, 9.958, 12.21], [4.934, 2.418, 9.988], [0.05, 9.358, 9.049], [5.462, 3.925, 9.8], [3.763, 9.99, 12.333], [6.446, 9.901, 12.008], [3.128, 6.313, 12.767], [6.69, 4.342, 6.959], [7.545, 0.778, 5.335], [4.416, 7.71, 6.064], [2.776, 3.269, 6.339], [7.804, 0.126, 11.514], [5.593, 3.934, 8.102], [2.401, 5.958, 5.781], [9.656, 5.201, 7.61], [9.346, 6.672, 6.999], [7.884, 1.74, 11.859], [8.824, 0.057, 6.063], [2.413, 6.175, 14.269], [1.332, 7.339, 10.902], [0.724, 7.979, 9.583], [1.202, 10.078, 6.156], [2.55, 5.073, 8.237], [4.798, 6.534, 8.38], [1.03, 8.505, 12.004], [4.623, 5.112, 10.592], [6.364, 1.635, 6.092], [6.842, 4.014, 10.79], [6.475, 1.238, 7.674], [8.14, 2.977, 10.854], [3.366, 1.736, 6.446], [7.773, 1.135, 8.658], [0.888, 9.844, 7.747], [4.427, 6.32, 11.764], [8.456, 7.984, 7.324], [6.737, 3.186, 5.847], [1.33, 4.44, 17.964], [7.675, 0.084, 9.882], [1.851, 8.677, 5.563], [4.569, 3.191, 19.589], [4.605, 2.18, 23.239], [5.633, 5.829, 12.917], [7.904, 3.153, 19.575], [1.16, 8.601, 19.528], [2.854, 1.031, 23.663], [7.588, 1.76, 16.853], [7.742, 6.889, 18.723], [2.852, 10.097, 22.136], [6.358, 10.095, 22.134], [2.82, 4.576, 20.063], [4.605, 3.432, 21.658], [8.363, 5.052, 13.855], [6.357, 8.723, 23.604], [9.855, 8.722, 23.616], [8.116, 8.684, 21.653], [1.736, 9.642, 17.666], [2.853, 6.284, 23.665], [6.37, 9.381, 19.951], [4.605, 0.708, 21.848], [9.852, 4.842, 22.14], [8.104, 5.96, 21.845], [6.356, 1.03, 23.662], [2.806, 9.9, 20.071], [8.376, 8.735, 19.463], [4.604, 7.43, 23.236], [0.854, 8.421, 16.298], [1.097, 8.684, 21.653], [8.107, 3.434, 21.656], [10.016, 9.863, 20.012], [8.173, 10.158, 18.058], [9.56, 2.108, 19.165], [1.104, 0.711, 21.847], [2.852, 4.843, 22.143], [4.604, 5.957, 21.85], [0.986, 3.071, 19.4], [5.692, 3.319, 14.711], [6.356, 3.472, 23.61], [4.743, 7.129, 18.324], [8.107, 0.711, 21.844], [9.83, 2.527, 15.792], [4.489, 10.296, 17.974], [1.104, 3.433, 21.66], [2.851, 8.723, 23.604], [6.355, 6.282, 23.663], [8.107, 2.178, 23.238], [6.355, 4.844, 22.14], [6.219, 5.729, 18.1], [4.606, 8.682, 21.653], [4.478, 4.511, 18.045], [2.81, 7.382, 19.869], [6.306, 0.099, 16.967], [6.402, 5.576, 16.099], [9.59, 7.936, 17.37], [9.882, 4.563, 19.906], [8.106, 7.43, 23.236], [10.061, 7.325, 19.779], [9.85, 3.47, 23.614], [9.528, 1.089, 17.246], [4.458, 8.84, 19.497], [1.101, 7.431, 23.237], [2.939, 2.074, 19.224], [9.852, 6.278, 23.665], [9.855, 10.092, 22.138], [9.855, 1.027, 23.665], [1.102, 5.959, 21.849], [2.921, 5.901, 18.54], [6.282, 4.672, 20.003], [3.349, 1.931, 13.297], [9.632, 5.963, 18.298], [2.855, 3.473, 23.615], [1.104, 2.177, 23.242], [2.778, 0.812, 17.731], [0.99, 1.772, 17.708], [3.073, 1.969, 16.184], [2.12, 7.601, 14.956], [5.212, 5.052, 14.818], [9.665, 5.255, 16.334], [8.629, 8.682, 15.923], [8.44, 6.282, 11.128], [7.398, 5.578, 12.423], [6.897, 8.94, 16.034], [3.44, 5.278, 15.174], [1.297, 3.359, 16.013], [7.935, 4.384, 17.991], [6.225, 2.102, 19.372], [9.828, 5.936, 14.64], [10.03, 10.046, 15.978], [9.787, 7.75, 14.754], [1.342, 7.02, 17.773], [4.402, 1.941, 14.841], [7.904, 3.682, 15.793]]}, "structure_after_r2SCAN": {"cell_angstrom": [10.5, 10.5, 29.0], "elements": "O Si Si O O Si Si O O Si O O Si O O O O O Si O O O O O O O O O Si O O Si O O O Si Si O O O Si O O O Si O O Si O O Si Si Si O Si O O O O Si O O Si Si Si O Si Si O O O O Hf Hf O Hf Hf O O O Hf Hf O O O O O O O O O O Hf O O O Hf Hf Hf O O O O O O Hf O Hf O O O O O O O O O Hf Hf Hf O O O Hf O O O Hf O O Hf Hf Hf O O Hf O O Hf O O Hf O Hf Ga O O O Ga O Ga O Ga O O Sm O O Ga O O O Ga Sm", "tags": "10001011111010010011000010101010111011110000100001011100011010100010011012111211221212221212222112122111222112121122222121111112121121222211112211111111111111111111", "positions_angstrom": [[0.08, 10.416, 10.239], [2.773, 7.508, 6.216], [5.548, 6.995, 7.02], [3.584, 1.217, 7.961], [2.714, 1.234, 10.586], [3.217, 6.475, 8.726], [9.693, 5.397, 10.697], [1.025, 5.007, 13.949], [4.72, 10.221, 9.908], [4.924, 9.476, 11.374], [8.24, 2.512, 9.309], [2.497, 7.604, 7.816], [2.713, 0.842, 12.195], [8.548, 8.969, 6.058], [0.393, 4.509, 6.795], [5.865, 0.809, 15.182], [6.854, 7.806, 7.532], [10.115, 5.268, 9.158], [3.961, 1.133, 9.547], [4.909, 7.844, 11.289], [9.142, 8.653, 8.628], [6.147, 5.694, 6.259], [2.276, 0.732, 5.829], [8.913, 0.657, 7.595], [0.503, 6.039, 11.395], [10.33, 0.14, 5.451], [1.136, 0.515, 12.565], [8.212, 4.478, 7.502], [0.17, 9.954, 11.824], [4.796, 1.503, 5.679], [9.429, 3.854, 11.194], [2.027, 4.667, 6.748], [2.815, 6.859, 10.294], [9.069, 9.939, 12.18], [4.903, 2.403, 9.99], [0.05, 9.358, 9.049], [5.434, 3.902, 9.776], [3.691, 10.01, 12.286], [6.372, 9.932, 11.993], [3.067, 6.156, 12.584], [6.69, 4.342, 6.959], [7.545, 0.778, 5.335], [4.416, 7.71, 6.064], [2.776, 3.269, 6.339], [7.744, 0.131, 11.509], [5.593, 3.934, 8.102], [2.401, 5.958, 5.781], [9.656, 5.201, 7.61], [9.346, 6.672, 6.999], [7.857, 1.745, 11.844], [8.824, 0.057, 6.063], [2.32, 5.993, 14.044], [1.299, 7.352, 10.897], [0.739, 7.986, 9.556], [1.202, 10.078, 6.156], [2.55, 5.073, 8.237], [4.798, 6.534, 8.38], [1.0, 8.541, 11.966], [4.579, 5.112, 10.469], [6.364, 1.635, 6.092], [6.809, 3.998, 10.766], [6.475, 1.238, 7.674], [8.133, 2.979, 10.846], [3.366, 1.736, 6.446], [7.773, 1.135, 8.658], [0.888, 9.844, 7.747], [4.362, 6.325, 11.634], [8.456, 7.984, 7.324], [6.737, 3.186, 5.847], [1.41, 4.003, 17.328], [7.641, 0.087, 9.874], [1.851, 8.677, 5.563], [4.469, 2.785, 19.01], [4.576, 1.742, 22.644], [5.564, 5.856, 12.752], [7.767, 2.59, 18.87], [1.096, 8.149, 18.992], [2.825, 0.594, 23.068], [7.709, 1.65, 16.918], [7.632, 6.506, 18.351], [2.823, 9.66, 21.541], [6.328, 9.658, 21.539], [2.796, 4.189, 19.448], [4.575, 2.995, 21.062], [8.31, 4.777, 13.455], [6.328, 8.286, 23.009], [9.826, 8.285, 23.02], [8.086, 8.247, 21.057], [1.59, 9.282, 17.164], [2.823, 5.847, 23.069], [6.311, 9.022, 19.296], [4.576, 0.271, 21.253], [9.823, 4.405, 21.545], [8.075, 5.523, 21.249], [6.326, 0.594, 23.067], [2.753, 9.461, 19.478], [8.342, 8.346, 18.921], [4.575, 6.993, 22.641], [0.629, 8.12, 15.866], [1.067, 8.247, 21.057], [8.078, 2.997, 21.06], [10.004, 9.474, 19.424], [8.176, 9.879, 17.614], [9.605, 1.767, 18.762], [1.074, 0.274, 21.252], [2.822, 4.406, 21.547], [4.574, 5.52, 21.254], [0.98, 2.743, 18.869], [5.562, 3.273, 14.231], [6.327, 3.035, 23.015], [4.684, 6.725, 17.736], [8.078, 0.274, 21.249], [9.753, 2.064, 15.279], [4.379, 9.875, 17.458], [1.074, 2.996, 21.065], [2.821, 8.286, 23.009], [6.325, 5.845, 23.068], [8.078, 1.741, 22.642], [6.325, 4.407, 21.544], [6.166, 5.358, 17.675], [4.576, 8.246, 21.057], [4.465, 4.093, 17.446], [2.752, 6.937, 19.232], [6.298, -0.067, 16.881], [6.463, 5.391, 15.692], [9.366, 7.627, 16.942], [9.995, 4.239, 19.326], [8.077, 6.993, 22.64], [9.969, 6.944, 19.302], [9.821, 3.033, 23.019], [9.577, 0.746, 16.846], [4.391, 8.388, 18.924], [1.072, 6.994, 22.642], [2.862, 1.64, 18.795], [9.822, 5.841, 23.069], [9.826, 9.655, 21.542], [9.825, 0.59, 23.07], [1.073, 5.522, 21.253], [2.85, 5.481, 17.862], [6.223, 4.114, 19.425], [3.226, 1.955, 13.209], [9.524, 5.587, 17.846], [2.825, 3.036, 23.02], [1.074, 1.74, 22.647], [2.717, 0.372, 17.35], [0.98, 1.384, 17.198], [3.122, 1.552, 15.864], [1.952, 7.455, 14.545], [5.123, 4.979, 14.566], [9.595, 4.862, 15.889], [8.408, 8.417, 15.505], [8.362, 6.275, 10.974], [7.279, 5.532, 12.223], [6.706, 8.788, 15.749], [3.373, 5.246, 15.047], [1.306, 2.888, 15.377], [7.911, 4.09, 17.546], [6.01, 1.528, 18.722], [9.757, 5.64, 14.274], [9.86, 9.721, 15.474], [9.552, 7.436, 14.324], [1.144, 6.62, 17.244], [4.484, 1.81, 14.645], [7.813, 3.303, 15.34]]}, "notes_on_the_results": {"known_limit": "Where our DFT code holds a lanthanide's 4f shell in the core, it uses pslibrary's PAW files with an added f projector. That projector was set by agreement with VASP, so a repeat in VASP isn't wholly independent. "}, "run_times": ["melt and quench of 2 cells with the learned potential PET-MAD, 64 runs (164 atoms): 2,119 to 5,181 s each on 4 vCPUs (AMD EPYC, Intel Xeon).", "r²SCAN relaxation in our DFT code, 128 runs (164 atoms): 123 to 855 s each on 16 vCPUs (AMD EPYC, Intel Xeon).", "HSE06 single point in our DFT code, 4 runs (164 atoms): 440 to 937 s each on 16 vCPUs (AMD EPYC, Intel Xeon)."]}